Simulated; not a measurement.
{"formula": "Bi4MgTe7", "space_group": "P-3m1", "property": "band gap under pressure", "method": {"name": "r²SCAN+rVV10, from cells of slightly less and more volume with the shape and atoms relaxed, at 0 K", "program": "dft", "known_error": "In our tests of r²SCAN on nine mostly stiff crystals without moments, the gap's dE/d ln V was on average 1.0 eV from the measured one and its dE/dP 7 meV per GPa, though a soft crystal's error per GPa can be many times that."}, "notes": ["Its molecules, chains or layers are only weakly bound to one another, so the modulus, and any slope per GPa, is rough.", "The remaining notes are on the crystal's structure and ground state.", "The ground state's two gaps alone don't show whether spin–orbit coupling has inverted the bands.", "Without spin–orbit coupling, the gap in r²SCAN+rVV10 of a compound of Pb, Bi or Po can be far wider than the real one, as it is in PbTe and Bi₂Te₃.", "With spin–orbit coupling a gap in r²SCAN+rVV10 is usually too narrow, unless the bands are inverted, so it needn't be nearer the real one than the gap without."], "caution": "Some of these results are doubtful; see the notes after them.", "values": {"gap_slope_with_pressure_meV_per_GPa": -116, "gap_slope_with_log_volume_eV": 3.37, "least_direct_gap_slope_with_log_volume_eV": 3.37, "hydrostatic_bulk_modulus_GPa": 29.0}, "structure": {"cell": {"a": 4.366, "c": 24.413}, "sites": [["Bi", "2d", "1/3", "2/3", 0.152], ["Bi", "2d", "1/3", "2/3", 0.416], ["Mg", "1a", 0, 0, 0], ["Te", "1b", 0, 0, 0.5], ["Te", "2c", 0, 0, 0.2219], ["Te", "2d", "1/3", "2/3", 0.6547], ["Te", "2d", "1/3", "2/3", 0.9342]], "relaxed_in": "r²SCAN+rVV10", "starting_structure": "a calculated one, made by putting other elements into a structure from the Materials Project or the Crystallography Open Database and relaxing it with the learned potential PET-OMat"}, "ground_state": {"method": "r²SCAN+rVV10", "program": "dft", "energy_above_hull_meV_per_atom": 4, "band_gap_eV": 0.82, "band_gap_with_spin_orbit_eV": 0.06, "magnetic_order": "none"}, "notes_on_the_results": {"notes": ["With 2% less and more volume (steps of 0.02 in ln V), and the shape and atoms relaxed, the pressure changes by +0.65 and −0.51 GPa, which is a bulk modulus of 29.0 GPa. Each 1% of volume changes a by 0.18% and c by 0.63%.", "The r²SCAN+rVV10 gap changes by −66 meV when squeezed and by +69 meV when stretched, so dE/d ln V is 3.37 eV and dE/dP is −116.4 meV per GPa.", "The gap stays direct, so the least direct gap has nearly the same slope.", "Spin–orbit coupling more than halves the gap in r²SCAN+rVV10, so these values, which leave it out, may be far off."]}, "run_times": {"this_property": ["r²SCAN+rVV10 relaxation in a fixed cell, 7 runs (12 atoms, 144 k-points): from 9 s (1 step) to 22 s (5 steps) on 16 vCPUs (AMD EPYC), summing to 1.9 min.", "r²SCAN+rVV10 single point with band energies, 3 runs (12 atoms, 98 k-points, bands at 26 k-points): 9 to 14 s each on 16 vCPUs (AMD EPYC), summing to 33 s.", "Together these used 39 vCPU-minutes."]}}